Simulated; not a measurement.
{"material": "amorphous SiO₂/largely crystalline HfO₂ with an oxide layer of 50% B and 50% Y", "family": "dipole layers between amorphous silica and largely crystalline hafnia", "design": {"dopant": "B", "codopant": "Y", "share": 50}, "added_cations_1e14_per_cm2": {"B": 3.63, "Y": 3.63}, "method": "Learned potentials made this structure. NEP89 quenched the two films, and PET-MAD relaxed them, and then, with every mass set to 25 u, melted the middle of the stack at 5000 K, held it at 3200 K for 4.5 ps, cooled it to 1400 K in 9 ps and then to 100 K, and relaxed it. r²SCAN at 500 eV (PAW, Γ point, dipole correction) then relaxed it for up to 12 steps, towards 0.12 eV/Å. Atoms tagged 0 stayed where the potentials put them, and those tagged 2 moved as one body. The undoped stacks' and crystalline oxides' values were calculated beforehand in the DFT code, with the same PAW files. A threshold shift is the vacuum step of a blank, which is the same stack with a layer of HfO₂, less this stack's.", "check_against_measurements": "This method missed its check: for six elements, differences between mean shifts were 0.32 V off, where 0.25 was allowed and predicting no change gives 0.44. That supports a large change's direction, and not its size. The other quantities are unchecked. No measured shift was compared for B. Measured with Y alone, in other stacks: −0.14 V for 0.1 nm of its oxide, and −0.22 V for 0.7 nm (Zheng et al., IEEE Transactions on Electron Devices, 2022).", "limits": "There is no silicon channel, gate metal or fixed charge, and the layer was put at the interface by hand. The potentials have no explicit long-range electrostatics. PET-MAD's energies favour large dipoles more than r²SCAN's do, so it probably exaggerates differences between layers. The slab's free faces can set its gap. The melt's height is fixed by an assumed volume for each oxide, which the added thickness mostly repeats.", "note": "This is one small glass. Its step scatters from glass to glass by 0.6 to 1.2 V, depending on the layer, so only the mean of many is a prediction. A state's shares are as the DFT code divides it among the atoms, and another division would give other shares.", "zero_of_the_shifts": "The blank only adds HfO₂ to HfO₂, which should shift nothing, yet its vacuum step lies 0.26 ± 0.05 V from that of the stack with no layer, for an unknown cause. So the zero of these shifts is unsure by about that much, and those from the blank were mostly more negative than the measured ones. This layer's mean shift is negative from the blank and positive from the stack with no layer, so the calculation doesn't show which way it moves a threshold.", "threshold_shift_of_all_cells_V": {"mean": -0.194, "standard_error": 0.08, "cells": 128, "mean_from_the_stack_with_no_layer": 0.071}, "r2SCAN": {"vacuum_step_hafnia_less_silica_eV": -1.08, "slab_gap_eV": 3.925, "highest_filled_state_shares": {"Si": 0.0, "O": 0.96, "Hf": 0.04, "Y": 0.0, "B": 0.0}, "lowest_empty_state_shares": {"Si": 0.0, "O": 0.46, "Hf": 0.54, "Y": 0.0, "B": 0.0}, "threshold_shift_V": -0.399, "largest_force_left_eV_per_angstrom": 0.081, "dopants": {"B": {"effective_coordination_number": 2.94, "oxygen_bond_angstrom": 1.369, "share_of_its_oxygens_on_Si": 0.5, "share_of_its_oxygens_on_Hf": 0.5}, "Y": {"effective_coordination_number": 5.43, "oxygen_bond_angstrom": 2.28, "share_of_its_oxygens_on_Si": 0.68, "share_of_its_oxygens_on_Hf": 0.37}}, "Si_O_Si_bridges": 38, "oxygens_on_one_Si": 20, "O_O_bonds": 0}, "structure_from_the_learned_potentials": {"cell_angstrom": [10.5, 10.5, 29.0], "elements": "Si O Si O O O O O O Si O O Si O O O Si O O O Si O O O Si O O O O O Si O Si Si Si Si Si Si O O O O O Si Si O O O Si O O Si O Si Si O O Si O Si O O O O Si O O O O O Si O O Hf O O O O O O O O Hf Hf O Hf O O Hf O O O O O O O O O Hf Hf Hf Hf Hf Hf Hf O Hf O O O O O Hf Hf Hf Hf O O O Hf O O O Hf O O O Hf O O O O O Hf Hf O O O O Hf O Hf O O O O Y O O Y O B O O B O Y B O O Y B O O", "tags": "00101001100001000111111100000101000011100011011011010110011001000110111021122122111211212121211222121211122111121121221122221122221212211212122111111111111111111111", "positions_angstrom": [[4.132, 8.754, 6.053], [2.688, 8.373, 5.351], [2.898, 4.492, 13.139], [7.721, 10.191, 6.414], [8.606, 8.078, 12.421], [3.812, 10.216, 6.66], [1.936, 1.716, 6.171], [3.758, 3.484, 9.981], [6.86, 0.685, 11.324], [5.612, 3.394, 6.764], [0.353, 2.418, 8.261], [10.269, 0.332, 6.767], [8.254, 7.881, 8.588], [9.324, 2.939, 10.438], [8.756, 3.938, 8.023], [3.432, 5.638, 8.471], [9.342, 2.672, 8.854], [2.844, 2.877, 12.993], [4.409, 5.084, 12.818], [6.016, 3.655, 11.185], [4.621, 8.898, 15.645], [5.546, 5.671, 9.751], [6.462, 3.906, 13.815], [1.292, 6.273, 9.948], [0.407, 1.832, 6.722], [3.043, 1.366, 8.44], [9.001, 9.326, 8.571], [4.945, 4.82, 6.341], [0.233, 7.231, 5.672], [9.738, 5.927, 11.51], [9.237, 6.753, 6.111], [3.318, 7.853, 10.096], [8.638, 3.799, 6.396], [2.546, 6.866, 9.096], [3.883, 5.871, 6.916], [1.753, 7.31, 6.198], [0.833, 6.358, 11.505], [9.438, 2.23, 11.887], [4.313, 1.033, 10.777], [9.83, 2.774, 5.895], [2.514, 5.866, 6.021], [5.71, 3.415, 8.369], [0.328, 2.417, 12.642], [1.791, 1.772, 12.376], [7.04, 8.724, 6.195], [8.298, 2.755, 12.908], [3.973, 6.395, 17.416], [8.46, 1.379, 8.376], [5.265, 4.113, 9.78], [2.459, 4.868, 14.724], [4.424, 7.41, 6.941], [8.335, 6.769, 11.609], [5.634, 8.903, 5.39], [5.99, 4.684, 12.442], [1.615, 8.883, 19.042], [9.16, 6.843, 7.734], [8.917, 5.226, 5.683], [3.274, 1.946, 9.929], [7.857, 7.311, 10.047], [3.354, 1.25, 6.872], [6.888, 8.104, 7.716], [1.108, 7.813, 12.203], [7.098, 3.296, 6.099], [4.581, 2.198, 6.36], [8.854, 0.055, 7.526], [1.896, 1.8, 10.748], [5.812, 9.878, 9.281], [1.863, 7.658, 7.818], [7.036, 5.92, 12.159], [0.616, 3.336, 15.302], [5.534, 10.473, 10.728], [8.114, 7.74, 5.448], [9.248, 1.544, 23.595], [10.4, 1.819, 16.495], [8.015, 5.208, 20.011], [6.439, 1.542, 23.645], [9.248, 5.046, 23.592], [8.808, 3.016, 17.245], [1.509, 3.293, 21.833], [4.004, 8.542, 23.596], [7.05, 10.268, 17.378], [9.865, 0.062, 17.806], [6.458, 9.854, 19.182], [0.043, 10.291, 23.222], [1.84, 1.604, 16.879], [5.013, 3.064, 19.71], [3.999, 1.549, 23.591], [6.791, 3.182, 18.721], [7.876, 1.543, 22.122], [5.923, 5.21, 16.593], [4.04, 6.792, 21.636], [4.896, 2.31, 16.992], [9.254, 8.544, 23.596], [8.422, 8.779, 15.329], [5.56, 9.918, 14.857], [3.996, 5.046, 23.596], [6.438, 5.042, 23.646], [4.034, 3.3, 21.636], [6.541, 3.32, 16.75], [5.293, 6.793, 23.222], [9.88, 8.79, 16.657], [2.627, 5.044, 22.12], [8.82, 3.418, 19.27], [9.176, 6.845, 19.522], [4.205, 6.69, 19.486], [6.759, 3.293, 21.832], [0.046, 6.793, 23.217], [9.144, 7.291, 17.644], [9.206, 0.61, 11.687], [8.376, 1.424, 19.99], [0.13, 8.735, 19.742], [9.285, 3.292, 21.638], [1.54, 4.034, 18.793], [3.473, 0.986, 17.78], [7.876, 5.043, 22.122], [7.382, 10.447, 15.373], [9.288, 10.292, 21.638], [1.189, 5.044, 23.643], [1.659, 4.79, 16.897], [10.182, 0.383, 19.691], [1.188, 1.542, 23.649], [6.445, 8.544, 23.647], [6.762, 10.292, 21.83], [5.288, 3.293, 23.22], [3.927, 9.708, 16.889], [3.137, 2.698, 19.088], [6.764, 6.794, 21.835], [5.296, 10.291, 23.22], [1.512, 10.294, 21.834], [4.038, 10.29, 21.639], [7.953, 8.56, 20.008], [9.288, 6.794, 21.636], [0.224, 2.369, 19.145], [2.631, 8.544, 22.122], [2.625, 1.544, 22.122], [5.129, 0.926, 19.358], [2.539, 5.246, 19.96], [1.515, 6.795, 21.828], [10.311, 5.015, 19.15], [0.039, 3.292, 23.222], [9.789, 0.436, 15.265], [7.88, 8.543, 22.123], [1.195, 8.542, 23.645], [2.731, 8.175, 19.947], [1.412, 8.24, 17.572], [5.489, 7.534, 16.042], [5.456, 7.796, 9.786], [1.913, 0.238, 12.883], [1.873, 0.002, 19.068], [2.172, 6.997, 15.951], [5.178, 5.007, 19.702], [7.88, 0.34, 12.129], [5.077, 9.169, 11.639], [1.774, 5.259, 12.278], [5.178, 6.357, 16.683], [0.495, 8.109, 15.126], [3.04, 8.917, 12.457], [7.394, 2.901, 13.907], [7.321, 2.165, 15.082], [5.39, 8.246, 19.179], [9.94, 9.288, 13.496], [1.546, 4.214, 15.628], [7.812, 10.418, 13.378], [3.449, 8.296, 14.626]]}, "structure_after_r2SCAN": {"cell_angstrom": [10.5, 10.5, 29.0], "elements": "Si O Si O O O O O O Si O O Si O O O Si O O O Si O O O Si O O O O O Si O Si Si Si Si Si Si O O O O O Si Si O O O Si O O Si O Si Si O O Si O Si O O O O Si O O O O O Si O O Hf O O O O O O O O Hf Hf O Hf O O Hf O O O O O O O O O Hf Hf Hf Hf Hf Hf Hf O Hf O O O O O Hf Hf Hf Hf O O O Hf O O O Hf O O O Hf O O O O O Hf Hf O O O O Hf O Hf O O O O Y O O Y O B O O B O Y B O O Y B O O", "tags": "00101001100001000111111100000101000011100011011011010110011001000110111021122122111211212121211222121211122111121121221122221122221212211212122111111111111111111111", "positions_angstrom": [[4.132, 8.754, 6.053], [2.688, 8.373, 5.351], [2.997, 4.476, 13.016], [7.721, 10.191, 6.414], [8.748, 8.113, 12.356], [3.812, 10.216, 6.66], [1.936, 1.716, 6.171], [3.8, 3.454, 10.017], [6.917, 0.671, 11.283], [5.612, 3.394, 6.764], [0.353, 2.418, 8.261], [10.269, 0.332, 6.767], [8.254, 7.881, 8.588], [9.32, 2.983, 10.426], [8.756, 3.938, 8.023], [3.432, 5.638, 8.471], [9.342, 2.672, 8.854], [2.918, 2.859, 12.907], [4.476, 5.094, 12.648], [6.129, 3.639, 11.13], [4.881, 9.037, 15.503], [5.54, 5.667, 9.782], [6.477, 3.932, 13.751], [1.297, 6.256, 9.922], [0.407, 1.832, 6.722], [3.043, 1.366, 8.44], [9.001, 9.326, 8.571], [4.945, 4.82, 6.341], [0.233, 7.231, 5.672], [9.79, 5.92, 11.507], [9.237, 6.753, 6.111], [3.336, 7.861, 10.074], [8.638, 3.799, 6.396], [2.546, 6.866, 9.096], [3.883, 5.871, 6.916], [1.753, 7.31, 6.198], [0.879, 6.351, 11.484], [9.466, 2.269, 11.868], [4.325, 0.976, 10.777], [9.83, 2.774, 5.895], [2.514, 5.866, 6.021], [5.71, 3.415, 8.369], [0.367, 2.502, 12.586], [1.798, 1.791, 12.34], [7.04, 8.724, 6.195], [8.331, 2.768, 12.901], [4.328, 6.442, 17.199], [8.46, 1.379, 8.376], [5.293, 4.103, 9.78], [2.713, 4.877, 14.612], [4.424, 7.41, 6.941], [8.405, 6.795, 11.591], [5.634, 8.903, 5.39], [6.067, 4.702, 12.356], [1.959, 8.736, 18.853], [9.16, 6.843, 7.734], [8.917, 5.226, 5.683], [3.302, 1.92, 9.93], [7.872, 7.31, 10.043], [3.354, 1.25, 6.872], [6.888, 8.104, 7.716], [1.204, 7.811, 12.14], [7.098, 3.296, 6.099], [4.581, 2.198, 6.36], [8.854, 0.055, 7.526], [1.91, 1.763, 10.718], [5.832, 9.888, 9.233], [1.863, 7.658, 7.818], [7.114, 5.942, 12.146], [0.914, 3.347, 15.183], [5.594, 10.462, 10.69], [8.114, 7.74, 5.448], [9.658, 1.483, 23.394], [10.653, 1.874, 16.367], [8.401, 5.142, 19.82], [6.849, 1.481, 23.444], [9.659, 4.986, 23.391], [9.154, 3.034, 17.098], [1.919, 3.232, 21.632], [4.414, 8.482, 23.395], [7.371, 10.263, 17.289], [10.231, -0.058, 17.524], [6.807, 9.808, 19.083], [0.453, 10.23, 23.02], [2.151, 1.95, 17.018], [5.317, 3.01, 19.476], [4.409, 1.488, 23.39], [7.189, 3.104, 18.621], [8.286, 1.483, 21.921], [6.375, 5.403, 16.47], [4.45, 6.731, 21.435], [5.026, 2.743, 17.298], [9.664, 8.484, 23.394], [8.788, 8.88, 15.246], [5.825, 10.129, 14.844], [4.406, 4.986, 23.395], [6.848, 4.981, 23.445], [4.444, 3.239, 21.435], [6.789, 3.483, 16.737], [5.703, 6.732, 23.021], [10.204, 8.594, 16.557], [3.037, 4.984, 21.919], [9.187, 3.319, 19.158], [9.594, 6.705, 19.335], [4.585, 6.603, 19.279], [7.169, 3.233, 21.631], [0.456, 6.732, 23.016], [9.479, 7.034, 17.434], [9.274, 0.654, 11.625], [8.668, 1.282, 19.79], [0.478, 8.583, 19.534], [9.695, 3.231, 21.437], [1.919, 3.787, 18.63], [3.674, 0.946, 17.828], [8.286, 4.983, 21.92], [7.711, 10.552, 15.321], [9.698, 10.231, 21.437], [1.599, 4.983, 23.442], [2.0, 4.771, 16.804], [10.447, 0.23, 19.463], [1.598, 1.482, 23.448], [6.855, 8.484, 23.446], [7.172, 10.232, 21.628], [5.698, 3.233, 23.018], [4.118, 9.768, 16.756], [3.307, 2.337, 19.382], [7.174, 6.734, 21.634], [5.706, 10.231, 23.019], [1.922, 10.233, 21.632], [4.448, 10.229, 21.438], [8.383, 8.53, 19.795], [9.698, 6.734, 21.434], [0.488, 2.189, 19.038], [3.041, 8.484, 21.921], [3.035, 1.483, 21.921], [5.449, 0.856, 19.148], [2.97, 5.078, 19.718], [1.925, 6.734, 21.626], [10.731, 4.842, 19.036], [0.449, 3.231, 23.021], [9.878, 0.736, 15.017], [8.29, 8.483, 21.922], [1.605, 8.481, 23.444], [3.108, 8.098, 19.752], [1.742, 8.064, 17.411], [5.793, 7.686, 15.862], [5.468, 7.796, 9.736], [1.871, 0.255, 12.868], [2.154, -0.141, 18.832], [2.544, 6.975, 15.747], [5.592, 4.954, 19.458], [7.959, 0.331, 12.067], [5.163, 9.14, 11.583], [1.821, 5.238, 12.229], [5.55, 6.502, 16.51], [0.82, 8.129, 14.977], [3.106, 8.984, 12.353], [7.419, 2.949, 13.882], [7.368, 2.262, 15.088], [5.77, 8.177, 19.014], [10.118, 9.349, 13.403], [1.84, 4.217, 15.553], [7.926, 10.379, 13.304], [3.731, 8.417, 14.466]]}, "run_times": ["melt and quench of 2 cells with the learned potential PET-MAD, 64 runs (164 atoms): 2,114 to 5,485 s each on 4 vCPUs (AMD EPYC, Intel Xeon).", "r²SCAN relaxation, 128 runs (164 atoms): 118 to 1,173 s each on 16 vCPUs (AMD EPYC, Intel Xeon).", "HSE06 single point, 4 runs (164 atoms): 602 to 1,145 s each on 16 vCPUs (Intel Xeon)."]}